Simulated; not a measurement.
{"formula": "Rb3K3SrI8", "space_group": "R-3m", "property": "spin–orbit splittings at the band edges", "method": {"name": "r²SCAN with spin–orbit coupling", "program": "dft", "known_error": "In our tests on 11 semiconductors with no atom heavier than tellurium, r²SCAN's split-off energies were typically 5% under the measured ones (in Carrier and Wei, arXiv:cond-mat/0403409), while its gaps are usually too narrow, and its spin splittings have had only one test against measurement (Sakano et al., arXiv:1205.3005)."}, "notes": ["The bands, and so the gap, were made self-consistent with spin–orbit coupling, with no atom moved.", "The crystal has an inversion, which with time reversal keeps every level twofold, so no band's spins are split.", "The remaining notes are on the crystal's structure and ground state.", "The gap of a halide in r²SCAN+rVV10 is typically 25 to 35% too narrow, by our tests.", "With spin–orbit coupling a gap in r²SCAN+rVV10 is usually too narrow, so it needn't be nearer the real one than the gap without."], "caution": "Some of these results are doubtful; see the notes after them.", "structure": {"cell": {"a": 9.978, "c": 25.168}, "sites": [["Rb", "9d", 0.5, 0, 0.5], ["K", "9e", 0.5, 0, 0], ["Sr", "3a", 0, 0, 0], ["I", "6c", 0, 0, 0.2542], ["I", "18h", 0.1568, 0.8432, 0.0746]], "relaxed_in": "r²SCAN+rVV10", "starting_structure": "a calculated one from the Alexandria database"}, "values": {"r²SCAN_gap_without_the_coupling_eV": 4.7, "r²SCAN_gap_with_the_coupling_eV": 4.39, "valence_top_at": "Γ", "conduction_bottom_at": "Γ", "valence_spin_splitting_meV": 0, "valence_spin_splitting_coefficient_α_eV_Å": 0, "conduction_spin_splitting_meV": 0, "conduction_spin_splitting_coefficient_α_eV_Å": 0}, "ground_state": {"method": "r²SCAN+rVV10", "program": "dft", "energy_above_hull_meV_per_atom": 13, "magnetic_order": "none"}, "notes_on_the_results": {"notes": ["Without the coupling, the valence edge at Γ has three levels within 41 meV. With it, the second pair of levels there lies 28 meV lower than the first, and the third 370 meV lower. The closest fit to one threefold level has a split-off energy of 354 meV. That doesn't count as a value, since without the coupling another level lies only 285 meV beyond them, and may be among those pairs.", "Without the coupling, the conduction edge isn't a threefold level that lies clear of the other bands, so it gets no split-off energy."]}, "run_times": {"this_property": ["r²SCAN single point, 2 runs (15 atoms): 14 s (16 k-points) and 30 s (4×4×4 k-mesh) on 4 vCPUs (Intel Xeon).", "r²SCAN single point with band energies (15 atoms, 16 k-points, bands at 26 k-points): 25 s on 16 vCPUs (Intel Xeon).", "r²SCAN single point with band energies (15 atoms, 16 k-points, bands at 3 k-points): 17 s on 4 vCPUs (Intel Xeon).", "r²SCAN+SOC single point with band energies (15 atoms, 16 k-points, with a search for the band edges over many further k-points): 35 s on 16 vCPUs (Intel Xeon).", "Together these used 20 vCPU-minutes."]}}